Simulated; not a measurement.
{"material": "amorphous Si₅₂Mg₃₇Al₁₁ oxide", "nominal_atomic_percent": {"Al": 4.27, "Mg": 14.37, "O": 61.17, "Si": 20.19}, "how_its_cells_were_made": "The learned potential PET-MAD-S 1.6 cooled 6 melts of about 98 atoms (starting temperature 3900 to 4300 K) at 86 to 95 K/ps, with its pressure corrected to DFT's, to 45% of their starting temperature, and then to 300 K in a few ps. VASP, in r²SCAN+rVV10 without spin, then relaxed each glass's atoms and volume at 0 K. Springs kept the hot anions from pairing. So fast a quench leaves more disorder than a real glass has, and the composition may really crystallise or unmix.", "cell": "Number 4 of 6. One cell's values scatter about the glass's.", "atoms_in_the_cell": {"Al": 4, "Mg": 14, "O": 60, "Si": 20}, "structure": {"method": "A learned potential's quench, last relaxed in r²SCAN+rVV10 by our DFT code.", "cubic_cell_side_angstrom": 10.619, "positions_angstrom": {"Al": [[10.55, 8.8, 0.37], [6.89, 8.16, 3.97], [5.26, 9.3, 10.54], [6.46, 4.28, 10.51]], "Mg": [[7.88, 8.25, 10.01], [5.02, 1.21, 8.05], [6.17, 3.79, 7.81], [5.68, 3.52, 2.57], [8.98, 1.87, 4.04], [2.43, 1.11, 9.19], [8.93, 6.82, 5.39], [10.03, 4.05, 6.83], [9.76, 5.12, 0.07], [4.36, 10.1, 3.15], [7.88, 1.57, 6.75], [8.59, 4.56, 2.92], [0.72, 9.83, 3.09], [1.86, 6.51, 1.39]], "O": [[7.87, 5.33, 4.51], [10.3, 0.3, 4.34], [6.65, 9.96, 9.6], [5.16, 10.52, 1.31], [8.05, 1.06, 0.25], [0.43, 8.0, 2.28], [6.07, 2.6, 0.74], [2.96, 9.32, 5.56], [5.58, 3.97, 4.35], [6.0, 9.67, 4.14], [4.74, 7.86, 6.89], [9.87, 2.12, 6.11], [0.18, 7.09, 5.14], [0.11, 1.29, 9.61], [9.47, 5.93, 1.94], [7.05, 7.27, 8.18], [1.8, 1.15, 5.56], [1.53, 5.47, 3.41], [1.14, 5.04, 0.23], [8.93, 8.36, 1.06], [2.0, 2.84, 3.41], [7.37, 1.12, 4.83], [2.51, 0.16, 2.93], [3.34, 0.48, 7.51], [1.76, 1.76, 0.97], [1.41, 10.04, 9.16], [2.64, 5.22, 8.5], [8.99, 6.59, 9.68], [2.3, 7.98, 7.83], [10.61, 4.23, 8.7], [4.35, 3.1, 7.49], [10.09, 3.56, 3.7], [2.39, 3.07, 9.35], [6.02, 5.23, 1.36], [7.38, 3.43, 6.32], [8.22, 3.88, 0.44], [4.07, 2.11, 2.04], [7.12, 7.77, 5.67], [8.61, 7.93, 3.61], [4.42, 0.75, 4.95], [0.12, 10.44, 7.06], [6.17, 0.19, 6.81], [5.82, 7.3, 2.98], [3.75, 6.77, 1.46], [7.73, 2.7, 2.65], [4.91, 4.33, 9.62], [0.19, 10.36, 1.21], [1.06, 4.54, 5.53], [8.97, 5.75, 7.06], [9.89, 2.21, 1.41], [1.38, 7.87, 10.44], [6.73, 1.96, 8.69], [2.79, 6.71, 5.53], [6.02, 7.78, 0.41], [4.25, 1.23, 9.94], [7.3, 4.8, 8.97], [8.74, 0.54, 8.3], [5.99, 5.54, 6.48], [9.69, 9.26, 9.47], [3.74, 9.03, 9.82]], "Si": [[6.71, 4.52, 5.3], [3.13, 0.32, 5.95], [6.17, 7.14, 6.8], [10.33, 10.51, 8.65], [0.21, 0.83, 5.79], [1.42, 4.47, 9.37], [7.52, 0.72, 9.37], [4.91, 1.45, 0.74], [6.06, 0.3, 5.22], [9.47, 7.48, 2.31], [0.26, 1.24, 0.61], [8.19, 6.03, 8.43], [2.52, 1.7, 2.41], [3.18, 7.97, 6.49], [2.27, 8.66, 9.31], [5.33, 6.74, 1.54], [8.26, 2.41, 1.14], [1.39, 6.12, 4.98], [0.98, 3.97, 3.93], [3.68, 3.94, 8.68]]}}, "density": {"method": "The volume that VASP's r²SCAN+rVV10 gave after the learned potential's quench.", "known_error": "It was 4% from the measured density (root mean square) in 45 oxide glasses and dense films.", "g_per_cm3": 2.73}, "thermal_conductivity": {"method": "Calculated by the harmonic theory of Allen and Feldman, in r²SCAN+rVV10 without spin, by our plane-wave PAW DFT code. That relaxed the cell's atoms again at its volume, to 0.003 eV/Å, and found its force constants by perturbation theory, at 500 eV and Γ. They were interpolated to 4×4×4 wavevectors, with the long-ranged forces of the Born charges. A mode's diffusivity sums its couplings to the others by the heat flux, and we gave that sum's delta function a Gaussian's standard deviation of 1.5 meV, which is four spacings of the lower half of the modes. The modes have Bose–Einstein statistics, and the structure is frozen at every temperature. Anharmonicity, the long free paths of sound waves, any electrons' heat and a film's interfaces are left out.", "known_error": "It usually reads low, and it failed its check on films. For about 55 bulk oxide glasses at room temperature, it gave a median 0.8 of the measured value, and 0.65 to 1.1 for eight in ten. About a quarter of those were measured as diffusivities, which we multiplied by our own heat capacities. For 19 oxide and nitride films the median was 0.8 too, but that range was 0.5 to 1.6, and it predicted the changes between one laboratory's films no better than assuming none. In–Zn and In–Ga–Zn oxides read 0.45 to 0.75, and no oxide of Hf or Zr could be checked. Other temperatures are nearly unchecked, and the cold values can be much lower still, as Si₃N₄'s was at 100 K.", "at_300_k_w_per_m_k": 1.06, "along_x_y_and_z_at_300_k_w_per_m_k": [1.23, 0.95, 1.0], "by_temperature_w_per_m_k": {"100 K": 0.474, "150 K": 0.701, "200 K": 0.863, "250 K": 0.977, "300 K": 1.06, "400 K": 1.17, "500 K": 1.24, "600 K": 1.28}}, "dielectric_response": {"method": "Perturbation theory in r²SCAN+rVV10 by our DFT code, on a shifted 2×2×2 mesh, with the ions' part from the harmonic modes at Γ. One soft mode can dominate that part in a cell.", "known_error": "These weren't themselves checked against measurements. In 356 oxide cells both constants were a median 2% above those of a method in VASP, whose static constant erred by about 25% against measured oxides. That one was 1.6 to 1.8 times too high for five of nine films with much La or Zr, and only 0.4 to 0.6 of the four highest measured constants, those of Nb₂O₅, SrTa₂O₆, LaLuO₃ and a bismuth borate.", "electronic_dielectric_constant": 2.5, "static_dielectric_constant": 6.51, "mean_born_charges_e": {"Al": 2.78, "Mg": 2.03, "O": -1.69, "Si": 3.08}}, "run_times": ["r²SCAN+rVV10 relaxation, perturbation theory with a field and Allen–Feldman sums in our DFT code (98 atoms): 432 s on 16 vCPUs (AMD EPYC)."]}